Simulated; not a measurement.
{"formula": "KC4N3", "space_group": "P-1", "property": "effective masses", "method": {"name": "r²SCAN without spin–orbit coupling or phonons, as the bare bands' conductivity masses, averaged over each edge's carriers at 300 K", "program": "The DFT code and BoltzTraP2 26.3.1"}, "notes": ["A carrier's mass is the harmonic mean over directions.", "The distance to the next band is the least at one k-point, among the states within 0.1 eV of the edge.", "A density-of-states mass gives the effective density of states at 300 K, and can lie under the conductivity mass where a band isn't parabolic.", "Values are capped at 50 mₑ. A heavier mass is only rough, and the interpolation's noise can make it far too light.", "Coordinates of k are in the reciprocal axes of the conventional cell.", "The remaining notes are on the crystal's structure and ground state.", "The gap in r²SCAN is typically 20 to 30% too narrow, by our tests."], "caution": "Some of these results are doubtful; see the notes after them.", "values": {"electron_mass_mₑ": 8.8, "electron_masses_by_direction_mₑ": {"at 23° from [10−1]": 5.5, "at 19° from the normal to the ac plane": 11, "at 25° from [101]": 15}, "electron_density_of_states_mass_mₑ": 13, "effective_density_of_conduction_states_at_300_K_per_cm3": 1.2e+21, "conduction_bottom_at": "near k = (0, 0.08, −0.42)", "distance_to_the_next_conduction_band_eV": 0.0, "hole_mass_mₑ": 16, "hole_masses_by_direction_mₑ": {"along a": 7.2, "at 14° from b": 29, "at 13° from the normal to the ab plane": "over 50"}, "hole_density_of_states_mass_mₑ": 14, "effective_density_of_valence_states_at_300_K_per_cm3": 1.4e+21, "valence_top_at": "near k = (0, 0.08, −0.42)", "distance_to_the_next_valence_band_eV": 0.0}, "structure": {"cell": {"a": 3.851, "b": 8.705, "c": 8.831, "alpha": 75.38, "beta": 87.81, "gamma": 90.58}, "sites": [["K", "2i", 0.2149, 0.3269, 0.1996], ["C", "2i", 0.342, 0.0324, 0.8003], ["C", "2i", 0.3347, 0.3114, 0.8032], ["C", "2i", 0.4218, 0.1921, 0.7295], ["C", "2i", 0.4249, 0.7661, 0.4218], ["N", "2i", 0.2786, 0.8985, 0.8546], ["N", "2i", 0.2639, 0.4139, 0.8611], ["N", "2i", 0.2972, 0.7316, 0.5476]], "relaxed_in": "r²SCAN", "starting_structure": "a calculated one from the Materials Project"}, "ground_state": {"method": "r²SCAN", "program": "dft", "energy_above_hull_meV_per_atom": 278, "magnetic_order": "none"}, "notes_on_the_results": {"notes": ["Holes, whose edge lies at a point near k = (0, 0.08, −0.42): 7.16 mₑ along a, 28.8 at 14° from b and 120 at 13° from the normal to the ab plane, with a harmonic mean of 16.4. Their density-of-states mass, with all bands and valleys, is 14.4 mₑ. At the edge's own wavevector, the next band lies 0.04 eV lower. Among the states within 0.1 eV of the edge, that vertical distance falls to zero."], "on_the_method": {"known_error": "We have no test on bands as narrow as its electrons' and holes', whose masses depend strongly on the functional, and whose real carriers often hop as small polarons."}}, "run_times": {"this_property": ["r²SCAN single point with band energies, 5 runs (16 atoms, 48 k-points): from 10 s (bands at 100 k-points) to 16 s (bands at 320 k-points) on 16 vCPUs (AMD EPYC), summing to 63 s.", "r²SCAN single point with band energies (16 atoms, 48 k-points, bands at 2 k-points): 12 s on 4 vCPUs (AMD EPYC).", "BoltzTraP2, band interpolation and Boltzmann transport (16 atoms, 6 bands, 591 irreducible k-points): 11 s on 4 vCPUs (AMD EPYC).", "Together these used 18 vCPU-minutes."]}}